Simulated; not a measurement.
{"material": "AlN with Y on 50% of the cation sites, stress-free", "series": ["AlN with 24 X on cation sites, in a cell of 48 formula units, stress-free: the element X changes", "AlN with n Y on cation sites, in a cell of 48 formula units, stress-free: the number n changes"], "method": "Plane-wave PAW DFT in our DFT code, with static nuclei, in a neutral periodic cell of 48 formula units, Al24Y24N48. Structures were searched with the learned potential PET-MAD, which also proposed the steps, and relaxed on r²SCAN+rVV10's forces at the k-point (¼, ¼, ¼). Values in r²SCAN, PBEsol and LDA are each relaxed again in that functional, on its own lattice, and HSE06's are single points on the r²SCAN+rVV10 structures. Energies, gaps and charges are taken on four k-points that include Γ, after a search for lower electronic states, which also tries spin in the main method, and in the others if the gap is narrow. A gap is between the last filled and the first empty level there, a defect's included. The smooth cutoff is centred at 570 eV, or 510 eV in HSE06. The cell's size and c/a are free, and it keeps its hexagonal or cubic shape. The cations are in one fixed quasi-random arrangement. Coordinations are Hoppe's effective ones, with their weighted bond lengths. The layered structure is the wurtzite's own cell, relaxed with each column's mean buckling held at zero, so it needn't be a minimum. Rock salt and zinc blende have a quasi-random arrangement of their own. Two cells' levels are lined up by the mean electrostatic potential at their N atoms. There is no vibrational, surface or interface energy.", "known_errors": ["The checks against measurements give mean differences, for r²SCAN+rVV10 unless another method is named. Our marks were set beforehand. A value's is in brackets, and changes between compositions or stresses have to be within 50% of their size, with 80% going the right way.", "The lattice constant a, against AlScN and GaScN films: 0.8% off on 13 values (mark 1%); the changes are 31% off; 9 of 9 go the right way. This met our marks.", "The ratio c/a, against AlScN, AlBN, GaScN and ZnMgO films: 0.9% off on 20 values (mark 1.5%); the changes are 33% off; 12 of 12 go the right way. This met our marks.", "The HSE06 gap, against AlScN, AlBN, AlYN and ZnMgO films: 12% off on 13 values (mark 10%); the changes are 39% off; 7 of 8 go the right way. This missed our marks.", "The dopant's share past which rock salt is lower than wurtzite, against where it first appears in films: 33% off on 4 values (mark 25%). This missed our marks. It's 49% against 35 to 40% in AlScN, 37% against 58% in ZnMgO, and 19% against 30% in AlCrN.", "Other dopants weren't checked, nor the effects of vacancies or strain.", "VASP's r²SCAN+rVV10 differs by 1% on 7 energies (of 339 meV per formula unit on average).", "In undoped crystals, on 33 energies (of 350 meV per formula unit on average), the differences from the RPA are 3% for r²SCAN+rVV10, 5% for r²SCAN, 9% for PBEsol, 6% for LDA and 4% for HSE06.", "A doped cell's stress-free phases are searched twice, the second time harder. So a lower form may remain.", "Another quasi-random arrangement of the dopants changed 36 energies between phases by 5% on average, and 27 meV per formula unit at most."], "doubts": ["Some of these results are doubtful; see the notes after them."], "energy_over_the_wurtzite_phase_meV_per_formula_unit": {"layered hexagonal (held flat)": {"r²SCAN+rVV10": 145.1, "r²SCAN": 151.1, "PBEsol": 113.6, "LDA": 114.3, "HSE06": 140.9, "methods_agree_on_the_sign": "yes"}, "rock salt": {"r²SCAN+rVV10": 203.9, "PBEsol": 153.5, "LDA": 143.9, "HSE06": 220.8, "methods_agree_on_the_sign": "yes among these, but there is no value in r²SCAN"}, "zinc blende": {"r²SCAN+rVV10": 164.0, "r²SCAN": 163.1, "PBEsol": 155.4, "LDA": 159.4, "HSE06": 169.8, "methods_agree_on_the_sign": "yes"}}, "lowest_of_these": {"r²SCAN+rVV10": "wurtzite", "r²SCAN": "wurtzite", "PBEsol": "wurtzite", "LDA": "wurtzite", "HSE06": "wurtzite"}, "changes": {"from": "AlN, stress-free", "the layered hexagonal (held flat) phase's energy over the wurtzite phase's, in meV per formula unit": {"r²SCAN+rVV10": -72.3, "r²SCAN": -76.3, "PBEsol": -71.1, "LDA": -66.9, "HSE06": -75.0, "methods_agree_on_the_sign": "yes"}, "the rock salt phase's energy over the wurtzite phase's, in meV per formula unit": {"r²SCAN+rVV10": -97.0, "PBEsol": -55.2, "LDA": -50.1, "HSE06": -69.6, "methods_agree_on_the_sign": "yes among these, but there is no value in r²SCAN"}, "the zinc blende phase's energy over the wurtzite phase's, in meV per formula unit": {"r²SCAN+rVV10": 116.1, "r²SCAN": 114.8, "PBEsol": 110.9, "LDA": 114.3, "HSE06": 117.5, "methods_agree_on_the_sign": "yes"}, "the wurtzite phase's gap, in eV": {"r²SCAN+rVV10": -2.27, "r²SCAN": -2.23, "PBEsol": -1.87, "LDA": -2.24, "HSE06": -2.28, "methods_agree_on_the_sign": "yes"}, "the wurtzite phase's last filled and first empty levels, in eV": {"HSE06": [0.42, -1.85]}}, "phases": {"wurtzite": {"search": "PET-MAD relaxed 51 starts, of which 51 kept this phase, and r²SCAN+rVV10 refined 2.", "r²SCAN+rVV10": {"a_A": 3.511, "c_A": 5.143, "c_over_a": 1.465, "mean_u": 0.4088, "least_and_most_buckling_of_a_column_A": [0.15, 0.7], "volume_per_cation_site_A3": 27.46, "by_element": {"Al": {"coordination": 3.8, "bond_A": 1.924, "bader_charge_e": 2.47}, "Y": {"coordination": 4.1, "bond_A": 2.26, "bader_charge_e": 1.96}, "N": {"coordination": 3.3, "bond_A": 2.023, "bader_charge_e": -2.22}}}, "r²SCAN": {"a_A": 3.515, "c_A": 5.165}, "PBEsol": {"a_A": 3.512, "c_A": 5.112}, "LDA": {"a_A": 3.487, "c_A": 5.062}, "gap_eV": {"r²SCAN+rVV10": 2.62, "r²SCAN": 2.67, "PBEsol": 2.24, "LDA": 2.18, "HSE06": 3.35}}, "layered hexagonal (held flat)": {"r²SCAN+rVV10": {"a_A": 3.64, "c_A": 4.695, "c_over_a": 1.29, "mean_u": 0.5, "least_and_most_buckling_of_a_column_A": [0.0, 0.0], "volume_per_cation_site_A3": 26.93, "by_element": {"Al": {"coordination": 3.7, "bond_A": 1.956, "bader_charge_e": 2.47}, "Y": {"coordination": 4.6, "bond_A": 2.28, "bader_charge_e": 1.97}, "N": {"coordination": 3.5, "bond_A": 2.067, "bader_charge_e": -2.22}}}, "r²SCAN": {"a_A": 3.646, "c_A": 4.711}, "PBEsol": {"a_A": 3.641, "c_A": 4.655}, "LDA": {"a_A": 3.613, "c_A": 4.613}, "gap_eV": {"r²SCAN+rVV10": 1.58, "r²SCAN": 1.61, "PBEsol": 1.21, "LDA": 1.16, "HSE06": 2.22}, "last_filled_and_first_empty_levels'_shifts_from_the_wurtzite_phase_eV": {"HSE06": [0.77, -0.36]}}, "rock salt": {"search": "PET-MAD relaxed 59 starts, of which 58 kept this phase, and r²SCAN+rVV10 refined 5.", "r²SCAN+rVV10": {"a_A": 4.614, "volume_per_cation_site_A3": 24.56, "by_element": {"Al": {"coordination": 4.2, "bond_A": 2.0, "bader_charge_e": 2.47}, "Y": {"coordination": 5.5, "bond_A": 2.356, "bader_charge_e": 1.99}, "N": {"coordination": 4.1, "bond_A": 2.121, "bader_charge_e": -2.23}}}, "PBEsol": {"a_A": 4.565}, "LDA": {"a_A": 4.528}, "gap_eV": {"r²SCAN+rVV10": 1.73, "PBEsol": 1.17, "LDA": 1.09, "HSE06": 2.41}, "last_filled_and_first_empty_levels'_shifts_from_the_wurtzite_phase_eV": {"HSE06": [0.53, -0.41]}}, "zinc blende": {"search": "PET-MAD relaxed 51 starts, of which 51 kept this phase, and r²SCAN+rVV10 refined 2.", "r²SCAN+rVV10": {"a_A": 4.794, "volume_per_cation_site_A3": 27.54, "by_element": {"Al": {"coordination": 4.0, "bond_A": 1.936, "bader_charge_e": 2.47}, "Y": {"coordination": 4.0, "bond_A": 2.24, "bader_charge_e": 1.94}, "N": {"coordination": 3.3, "bond_A": 2.023, "bader_charge_e": -2.2}}}, "r²SCAN": {"a_A": 4.804}, "PBEsol": {"a_A": 4.789}, "LDA": {"a_A": 4.749}, "gap_eV": {"r²SCAN+rVV10": 2.64, "r²SCAN": 2.67, "PBEsol": 2.19, "LDA": 2.26, "HSE06": 3.34}, "last_filled_and_first_empty_levels'_shifts_from_the_wurtzite_phase_eV": {"HSE06": [-0.07, -0.08]}}}, "r²SCAN+rVV10_structure_of_the_wurtzite_phase": {"cell_A": [[10.534, 0.0, 0.0], [0.0, 12.163, 0.0], [0.0, 0.0, 10.286]], "fractional_positions": {"Al": "0.9957 0.0086 0.9987; 0.1634 0.2398 0.9971; 0.9962 0.0279 0.5065; 0.1356 0.2599 0.5132; 0.9904 0.1783 0.7579; 0.1473 0.4058 0.7605; 0.9875 0.6621 0.2689; 0.9868 0.4815 0.5218; 0.9928 0.6543 0.7471; 0.3400 0.1850 0.2680; 0.5033 0.4106 0.2668; 0.5210 0.2548 0.5095; 0.5246 0.9244 0.2649; 0.5144 0.9315 0.7513; 0.8306 0.2514 0.9889; 0.6772 0.0166 0.5100; 0.8342 0.2506 0.5210; 0.6773 0.1698 0.7478; 0.8263 0.4092 0.7501; 0.6639 0.4893 0.9993; 0.8341 0.9163 0.2754; 0.6816 0.4875 0.5138; 0.8314 0.6866 0.5184; 0.6856 0.6526 0.7639", "Y": "0.9924 0.1652 0.2377; 0.1507 0.4080 0.2379; 0.9794 0.4930 0.9777; 0.1527 0.7533 0.0043; 0.1558 0.9310 0.2407; 0.1391 0.7553 0.4892; 0.1612 0.9307 0.7488; 0.3468 0.0173 0.0087; 0.5075 0.2572 0.9930; 0.3476 0.0120 0.4785; 0.3283 0.1786 0.7227; 0.5100 0.4223 0.7307; 0.3298 0.4877 0.9956; 0.5101 0.7531 0.9781; 0.3371 0.6692 0.2570; 0.3215 0.4778 0.4895; 0.5273 0.7553 0.5099; 0.3227 0.6652 0.7344; 0.6955 0.0017 0.9866; 0.6628 0.1603 0.2541; 0.8203 0.4177 0.2574; 0.8458 0.7577 0.0022; 0.6724 0.6636 0.2389; 0.8418 0.9124 0.7055", "N": "0.9671 0.9928 0.1830; 0.1857 0.2284 0.1846; 0.9890 0.1799 0.4570; 0.1267 0.4051 0.4535; 0.0022 0.0363 0.6882; 0.1320 0.2619 0.6957; 0.9965 0.1693 0.9516; 0.1521 0.3904 0.9517; 0.9831 0.5219 0.1925; 0.1431 0.7438 0.2388; 0.9797 0.6312 0.4554; 0.1444 0.9430 0.4596; 0.9920 0.4905 0.7145; 0.1343 0.7481 0.7091; 0.9977 0.6635 0.9254; 0.1582 0.9390 0.9799; 0.3693 0.0227 0.2384; 0.4870 0.2616 0.2159; 0.3325 0.2050 0.4647; 0.5307 0.4080 0.4624; 0.3562 0.9920 0.7015; 0.5267 0.2445 0.6956; 0.3199 0.1855 0.9363; 0.5137 0.4290 0.9400; 0.3437 0.4843 0.2404; 0.5037 0.7750 0.2136; 0.3347 0.6691 0.4848; 0.5394 0.9319 0.4489; 0.3020 0.4806 0.7163; 0.5344 0.7509 0.7302; 0.3276 0.6662 0.9634; 0.5133 0.9283 0.9317; 0.6805 0.9794 0.2057; 0.8251 0.2540 0.1722; 0.6759 0.1736 0.4695; 0.8320 0.4049 0.4782; 0.6619 0.0145 0.6984; 0.8327 0.2517 0.7057; 0.6867 0.1744 0.9339; 0.8033 0.4004 0.9365; 0.6390 0.4861 0.1845; 0.8536 0.7615 0.2270; 0.6829 0.6348 0.4522; 0.8398 0.9503 0.4623; 0.6933 0.5065 0.6951; 0.8352 0.7193 0.6929; 0.6848 0.6417 0.9534; 0.8717 0.9225 0.9192"}}, "notes_on_the_results": {"doubts": ["In r²SCAN, the rock salt phase distorted past our own limit of 0.40 Å rms. It ended 0.49 Å rms from that lattice's sites."]}, "run_times": ["one phase's search with PET-MAD, and its r²SCAN+rVV10 relaxations in our DFT code, 3 runs (96 atoms): 203 to 325 s each on 4 vCPUs (AMD EPYC).", "one phase's search with PET-MAD, and its r²SCAN+rVV10 relaxations in our DFT code, 3 runs (96 atoms): 184 to 558 s each on 8 vCPUs (AMD EPYC).", "one route's r²SCAN+rVV10 relaxations and elastic bands in our DFT code, with starts and steps from PET-MAD (96 atoms): 1,137 s on 4 vCPUs (AMD EPYC).", "r²SCAN+rVV10 single points in our DFT code, with a search for lower electronic states and Bader charges (96 atoms): 493 s on 16 vCPUs (AMD EPYC).", "the phases, bands and saddle relaxed again in r²SCAN, in our DFT code, with steps from PET-MAD (96 atoms): 795 s on 8 vCPUs (AMD EPYC).", "r²SCAN single points in our DFT code, with a search for lower electronic states (96 atoms): 207 s on 16 vCPUs (AMD EPYC).", "the phases, bands and saddle relaxed again in PBEsol, in our DFT code, with steps from PET-MAD (96 atoms): 734 s on 8 vCPUs (AMD EPYC).", "PBEsol single points in our DFT code, with a search for lower electronic states (96 atoms): 57 s on 16 vCPUs (AMD EPYC).", "the phases, bands and saddle relaxed again in LDA, in our DFT code, with steps from PET-MAD (96 atoms): 598 s on 8 vCPUs (AMD EPYC).", "LDA single points in our DFT code, with a search for lower electronic states (96 atoms): 63 s on 16 vCPUs (AMD EPYC).", "HSE06 single points in our DFT code, with a search for lower electronic states (96 atoms): 46 s on one H200."]}